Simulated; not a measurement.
{"formula": "SrSe3", "space_group": "P2_1", "property": "relaxed structure and formation energy", "method": {"name": "r²SCAN+rVV10", "program": "dft"}, "notes": ["A learned potential took the relaxation's first steps, and DFT finished it. No distortion of lower symmetry was looked for, except any that an order of spins or orbitals brings, so the crystal may be unstable against one.", "The hull is built from a list of measured and predicted phases of these elements, in the same method. Most of those were relaxed by a learned potential and then loosely by DFT, which in a few left the potential's cell as it was.", "A label such as Se1 counts that element's sites, in the structure's order.", "The formation energy is relative to fcc Sr (ferromagnetic in r²SCAN+rVV10, unlike the real metal; the moments lower that metal by about 8 meV per Sr atom) and trigonal Se.", "The gap in r²SCAN+rVV10 is typically 20 to 30% too narrow, by our tests."], "structure": {"cell": {"a": 5.739, "b": 5.745, "c": 7.279, "beta": 108.02}, "sites": [["Sr", "2a", 0.1733, 0, 0.35], ["Se", "2a", 0.2617, 0.4942, 0.4906], ["Se", "2a", 0.2699, 0.3081, 0.0061], ["Se", "2a", 0.4873, 0.1462, 0.7989]], "relaxed_in": "r²SCAN+rVV10", "before_relaxation": {"source": "a calculated one from the Alexandria database", "space_group": "P2_1", "cell": {"a": 5.804, "b": 5.827, "c": 7.36, "beta": 106.96}, "sites": [["Sr", "2a", 0.1722, 0, 0.3484], ["Se", "2a", 0.2658, 0.4905, 0.4907], ["Se", "2a", 0.2718, 0.3201, 0.008], ["Se", "2a", 0.4823, 0.1538, 0.7948]]}}, "values": {"formation_energy_eV_per_atom": -1.103, "energy_above_hull_meV_per_atom": 91, "cohesive_energy_eV_per_atom": 3.62, "band_gap_eV": 1.18, "gap_is_direct": false, "least_direct_gap_eV": 1.45, "density_g_per_cm3": 4.72, "volume_Å3_per_atom": 28.53, "magnetic_order": "none", "dimensions_of_bonding": 3, "is_polar": true, "nearest_neighbours_Å": {"Se–Se": 2.42, "Sr–Se": 3.01}, "neighbours": {"Sr": "8 Se at 3.01 to 3.31 Å", "Se1": "2 Se at 2.99 and 3.03 Å and 4 Sr at 3.01 to 3.09 Å", "Se2": "2 Se at 2.42 and 2.55 Å (110° apart) and 2 Sr at 3.21 and 3.25 Å", "Se3": "4 Se (2 at 2.42 to 2.55 and 2 at 2.99 to 3.03 Å, the nearest two 104° apart) and 2 Sr at 3.23 and 3.31 Å"}, "lowest_mixture_of_other_formulas": [{"formula": "SrSe", "space_group": "Fm-3m", "share_of_atoms": 0.5, "formation_energy_eV_per_atom": -2.388, "structure_is_from": "the Materials Project"}, {"formula": "Se", "share_of_atoms": 0.5}], "energy_above_that_mixture_meV_per_atom": 91}, "notes_on_the_results": {"notes": ["Through its 8 Se, Sr shares faces with 2 Sr, edges with 2 Sr, and corners with 6 Sr.", "Another structure of this formula, one built by analogy with a form of BaSe₃, in space group P-42_1m, lies 59 meV per atom below the crystal. That structure has a formation energy of −1.162 eV per atom and 25.6 Å³ per atom, and is listed with 8 atoms in its primitive cell. On its own mesh of k-points, that structure's gap is 1.4 eV in r²SCAN+rVV10.", "No moments survive from a start with parallel spins.", "The band gap is indirect, from a point near k = (0.52, 0.36, −0.17) to a point near k = (0.12, 0.01, 0.27). The least direct gap lies at a point near k = (0.1, 0.01, 0.27). Here k is in the reciprocal axes of the conventional cell."], "on_the_method": {"known_error": "On compounds with a large volume per atom in our tests, it missed measured formation enthalpies by 0.06 eV per atom and volumes by 1.7% on average. Its competing phases and elements may have used any of our builds. Put on one zero, their energies agreed within 0.13 meV per atom in nine of ten, but about one magnetic run in fifty ended in another state."}}, "run_times": {"relaxation_and_ground_state": ["The learned potential PET-MAD, first guess at the structure, which DFT may not use (8 atoms): 10 s on 4 vCPUs (AMD EPYC).", "r²SCAN+rVV10 single point, 2 runs (8 atoms): 11 s (40 k-points, spin-polarised) and 14 s (160 k-points) on 4 vCPUs (AMD EPYC).", "r²SCAN+rVV10 relaxation (8 atoms, 40 k-points, 10 steps): 21 s on 4 vCPUs (AMD EPYC).", "r²SCAN+rVV10 single point with band energies (8 atoms, 40 k-points, bands at 115 k-points): 31 s on 16 vCPUs (Intel Xeon).", "r²SCAN+rVV10 single point with band energies, 3 runs (8 atoms, 40 k-points): from 9 s (bands at 10 k-points) to 19 s (bands at 28 k-points) on 4 vCPUs, summing to 37 s.", "Together these used 14 vCPU-minutes."]}}